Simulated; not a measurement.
{"material": "amorphous SiO₂/largely crystalline HfO₂ with an oxide layer of 50% Hg and 50% La", "family": "dipole layers between amorphous silica and largely crystalline hafnia", "design": {"dopant": "La", "codopant": "Hg", "share": 50}, "added_cations_1e14_per_cm2": {"Hg": 3.63, "La": 3.63}, "method": "Learned potentials made this structure. NEP89 quenched the two films, and PET-MAD relaxed them, and then, with every mass set to 25 u, melted the middle of the stack at 5000 K, held it at 3200 K for 4.5 ps, cooled it to 1400 K in 9 ps and then to 100 K, and relaxed it. r²SCAN at 500 eV (PAW, Γ point, dipole correction) then relaxed it for up to 12 steps, towards 0.12 eV/Å. Atoms tagged 0 stayed where the potentials put them, and those tagged 2 moved as one body. The undoped stacks' and crystalline oxides' values were calculated beforehand in the DFT code, with the same PAW files. A threshold shift is the vacuum step of a blank, which is the same stack with a layer of HfO₂, less this stack's.", "check_against_measurements": "This method missed its check: for six elements, differences between mean shifts were 0.32 V off, where 0.25 was allowed and predicting no change gives 0.44. That supports a large change's direction, and not its size. The other quantities are unchecked. No measured shift was compared for Hg.", "limits": "There is no silicon channel, gate metal or fixed charge, and the layer was put at the interface by hand. The potentials have no explicit long-range electrostatics. PET-MAD's energies favour large dipoles more than r²SCAN's do, so it probably exaggerates differences between layers. The slab's free faces can set its gap. The melt's height is fixed by an assumed volume for each oxide, which the added thickness mostly repeats.", "note": "This is one small glass. Its step scatters from glass to glass by 0.6 to 1.2 V, depending on the layer, so only the mean of many is a prediction. A state's shares are as the DFT code divides it among the atoms, and another division would give other shares.", "zero_of_the_shifts": "The blank only adds HfO₂ to HfO₂, which should shift nothing, yet its vacuum step lies 0.26 ± 0.05 V from that of the stack with no layer, for an unknown cause. So the zero of these shifts is unsure by about that much, and those from the blank were mostly more negative than the measured ones.", "r2SCAN": {"vacuum_step_hafnia_less_silica_eV": -2.466, "slab_gap_eV": 1.388, "highest_filled_state_shares": {"O": 0.94, "Si": 0.03, "Hf": 0.0, "Hg": 0.0, "La": 0.03}, "lowest_empty_state_shares": {"O": 0.95, "Si": 0.0, "Hf": 0.04, "Hg": 0.01, "La": 0.0}, "threshold_shift_V": 1.114, "largest_force_left_eV_per_angstrom": 2.233, "dopants": {"Hg": {"effective_coordination_number": 1.56, "oxygen_bond_angstrom": 2.068, "share_of_its_oxygens_on_Si": 0.83, "share_of_its_oxygens_on_Hf": 0.33}, "La": {"effective_coordination_number": 5.34, "oxygen_bond_angstrom": 2.417, "share_of_its_oxygens_on_Si": 0.57, "share_of_its_oxygens_on_Hf": 0.43}}, "Si_O_Si_bridges": 42, "oxygens_on_one_Si": 12, "O_O_bonds": 1}, "structure_from_the_learned_potentials": {"cell_angstrom": [10.5, 10.5, 29.0], "elements": "O O O O Si O O Si O Si O Si O O O O O Si Si O O Si Si Si O Si O O O Si O O O Si Si O O O Si O Si O O Si O Si O O Si O O O O O Si O O O O O O Si O Si Si O O O Si O O Si O O Hf O O O O O Hf O Hf Hf O O O Hf Hf O Hf Hf O O Hf Hf O O O O O O O O O Hf O O Hf Hf O O O O O O O Hf O O O Hf Hf Hf O Hf Hf O O O Hf O O O Hf O O O Hf O Hf O Hf O O Hg La O La La Hg Hg O Hg O O O La O O O O", "tags": "111010101100111010101010011111110101000001110000000000011001110011110001112212122212112122222111111122121221212212112121112111222212211221112122111111111111111111", "positions_angstrom": [[3.942, 7.007, 16.538], [7.813, 8.347, 9.578], [2.218, 5.168, 14.127], [5.884, 2.443, 5.502], [2.601, 6.421, 13.14], [0.564, 1.267, 5.417], [7.056, 1.466, 11.944], [8.22, 1.629, 8.302], [8.871, 5.972, 9.236], [3.964, 5.352, 10.446], [4.979, 0.571, 7.267], [3.121, 4.092, 7.684], [9.785, 5.864, 13.906], [0.654, 1.47, 9.797], [3.69, 7.323, 13.923], [8.508, 2.124, 5.262], [9.491, 7.068, 11.525], [9.2, 8.319, 5.879], [1.423, 8.166, 9.021], [8.0, 7.351, 5.273], [5.588, 0.737, 9.938], [5.835, 0.018, 8.52], [10.119, 7.241, 13.031], [1.862, 1.843, 8.779], [3.276, 1.653, 5.633], [4.379, 7.792, 9.045], [8.387, 2.169, 9.807], [3.197, 4.982, 9.055], [3.116, 5.924, 11.693], [3.288, 8.053, 15.381], [1.233, 7.215, 12.843], [0.555, 9.365, 9.623], [7.012, 6.582, 7.55], [10.073, 6.056, 10.332], [3.934, 6.487, 6.171], [2.954, 8.325, 9.581], [9.583, 1.3, 7.498], [5.411, 6.386, 5.477], [4.66, 1.943, 6.451], [0.157, 7.94, 5.23], [6.974, 6.236, 5.949], [9.248, 0.101, 11.068], [3.122, 2.028, 9.806], [8.541, 1.569, 11.306], [1.915, 0.639, 7.687], [9.534, 1.0, 5.895], [1.792, 3.168, 7.816], [2.84, 7.321, 5.312], [8.152, 7.243, 8.51], [7.395, 0.229, 8.114], [2.162, 9.77, 5.426], [4.149, 7.168, 7.613], [7.429, 4.682, 5.63], [3.195, 5.057, 6.396], [1.643, 8.293, 5.809], [4.461, 1.565, 12.129], [4.949, 6.618, 10.049], [9.048, 9.944, 5.628], [7.467, 2.858, 7.544], [0.821, 6.777, 9.555], [4.556, 3.929, 10.96], [5.692, 0.712, 11.545], [4.41, 3.12, 7.541], [1.981, 0.748, 6.042], [3.547, 2.64, 11.273], [0.008, 4.701, 11.014], [5.408, 8.999, 8.825], [2.367, 3.019, 12.24], [7.337, 3.072, 5.936], [9.196, 7.953, 7.482], [1.437, 8.235, 7.406], [0.375, 0.086, 10.652], [4.217, 2.186, 15.928], [0.497, 8.82, 20.126], [2.227, 0.636, 23.342], [0.475, 7.034, 23.767], [4.15, 0.725, 19.357], [2.231, 9.882, 21.758], [9.106, 8.954, 18.253], [5.728, 9.89, 21.755], [9.226, 0.637, 23.34], [5.728, 7.363, 21.956], [9.494, 10.232, 19.721], [5.727, 0.64, 23.339], [3.812, 4.407, 17.993], [2.392, 0.565, 17.577], [5.727, 2.113, 21.949], [7.61, 2.198, 18.424], [7.478, 8.476, 22.238], [7.478, 4.594, 23.712], [5.727, 5.889, 23.343], [0.479, 3.222, 22.24], [3.979, 4.593, 23.715], [0.515, 3.524, 20.21], [7.445, 7.633, 18.348], [0.634, 1.49, 17.178], [8.825, 6.275, 18.558], [9.114, 3.473, 17.952], [0.813, 5.706, 18.82], [1.835, 2.993, 18.021], [0.478, 4.592, 23.712], [9.228, 7.358, 21.946], [7.515, 0.789, 19.881], [7.481, 7.036, 23.765], [7.377, 8.639, 20.147], [7.478, 3.226, 22.238], [2.228, 7.355, 21.952], [7.945, 0.248, 14.727], [3.976, 8.474, 22.242], [9.483, 4.638, 19.474], [7.478, 9.844, 23.713], [0.476, 9.842, 23.709], [7.48, 3.699, 20.016], [2.228, 2.105, 21.951], [5.631, 8.771, 18.201], [4.066, 8.785, 20.183], [3.975, 7.035, 23.77], [5.399, 4.501, 19.496], [9.229, 2.108, 21.951], [0.668, 0.762, 19.461], [3.892, 3.234, 20.163], [2.242, 4.495, 19.483], [3.977, 3.226, 22.24], [4.147, 7.399, 18.622], [7.653, 8.145, 16.403], [2.3, 10.033, 19.476], [2.227, 5.886, 23.344], [5.727, 4.641, 21.757], [3.977, 1.785, 23.766], [3.979, 9.844, 23.716], [3.738, 2.25, 17.947], [7.476, 1.787, 23.764], [9.225, 9.886, 21.755], [0.638, 2.179, 15.294], [5.796, 10.11, 19.68], [9.228, 4.635, 21.754], [0.477, 1.783, 23.77], [4.141, 9.408, 15.39], [8.414, 10.048, 16.502], [2.414, 8.393, 18.3], [9.227, 5.888, 23.338], [9.209, 0.968, 17.905], [0.478, 8.472, 22.238], [2.23, 4.634, 21.759], [9.383, 2.224, 12.481], [7.126, 8.645, 11.408], [0.417, 3.785, 13.05], [5.98, 6.184, 18.5], [10.321, 0.214, 13.871], [0.426, 7.593, 17.455], [5.645, 6.102, 15.757], [7.918, 5.868, 14.741], [1.17, 0.009, 12.015], [3.215, 3.672, 15.038], [6.746, 0.653, 17.184], [3.778, 5.943, 19.933], [9.486, 8.52, 13.701], [5.601, 0.457, 14.958], [5.764, 2.933, 18.205], [10.427, 10.159, 16.184], [1.718, 7.997, 15.599], [5.723, 9.81, 12.387]]}, "structure_after_r2SCAN": {"cell_angstrom": [10.5, 10.5, 29.0], "elements": "O O O O Si O O Si O Si O Si O O O O O Si Si O O Si Si Si O Si O O O Si O O O Si Si O O O Si O Si O O Si O Si O O Si O O O O O Si O O O O O O Si O Si Si O O O Si O O Si O O Hf O O O O O Hf O Hf Hf O O O Hf Hf O Hf Hf O O Hf Hf O O O O O O O O O Hf O O Hf Hf O O O O O O O Hf O O O Hf Hf Hf O Hf Hf O O O Hf O O O Hf O O O Hf O Hf O Hf O O Hg La O La La Hg Hg O Hg O O O La O O O O", "tags": "111010101100111010101010011111110101000001110000000000011001110011110001112212122212112122222111111122121221212212112121112111222212211221112122111111111111111111", "positions_angstrom": [[3.705, 7.454, 16.281], [7.884, 8.338, 9.612], [2.198, 5.458, 14.066], [5.884, 2.443, 5.502], [2.542, 6.649, 12.986], [0.564, 1.267, 5.417], [7.05, 1.644, 11.847], [8.22, 1.629, 8.302], [8.849, 5.946, 9.211], [3.951, 5.38, 10.415], [4.979, 0.571, 7.267], [3.121, 4.092, 7.684], [9.784, 6.034, 13.981], [0.627, 1.479, 9.765], [3.583, 7.679, 13.69], [8.508, 2.124, 5.262], [9.388, 6.983, 11.527], [9.2, 8.319, 5.879], [1.411, 8.179, 9.013], [8.0, 7.351, 5.273], [5.547, 0.772, 9.917], [5.835, 0.018, 8.52], [10.056, 7.335, 12.977], [1.862, 1.843, 8.779], [3.276, 1.653, 5.633], [4.37, 7.796, 9.039], [8.448, 2.175, 9.799], [3.18, 4.983, 9.051], [3.052, 6.011, 11.6], [3.154, 8.518, 15.069], [1.144, 7.368, 12.686], [0.531, 9.363, 9.63], [7.012, 6.582, 7.55], [10.044, 6.069, 10.291], [3.934, 6.487, 6.171], [2.944, 8.324, 9.579], [9.583, 1.3, 7.498], [5.411, 6.386, 5.477], [4.66, 1.943, 6.451], [0.157, 7.94, 5.23], [6.974, 6.236, 5.949], [9.274, 0.136, 11.134], [3.079, 2.061, 9.867], [8.592, 1.624, 11.313], [1.915, 0.639, 7.687], [9.534, 1.0, 5.895], [1.792, 3.168, 7.816], [2.84, 7.321, 5.312], [8.152, 7.243, 8.51], [7.395, 0.229, 8.114], [2.162, 9.77, 5.426], [4.149, 7.168, 7.613], [7.429, 4.682, 5.63], [3.195, 5.057, 6.396], [1.643, 8.293, 5.809], [4.475, 1.632, 12.149], [4.964, 6.624, 10.033], [9.048, 9.944, 5.628], [7.467, 2.858, 7.544], [0.799, 6.796, 9.563], [4.521, 3.974, 11.005], [5.71, 0.812, 11.505], [4.41, 3.12, 7.541], [1.981, 0.748, 6.042], [3.505, 2.696, 11.315], [-0.014, 4.7, 10.951], [5.418, 9.0, 8.854], [2.356, 3.082, 12.332], [7.337, 3.072, 5.936], [9.196, 7.953, 7.482], [1.437, 8.235, 7.406], [0.385, 0.103, 10.625], [4.209, 2.488, 15.786], [0.374, 9.305, 19.932], [2.099, 1.115, 23.154], [0.346, 7.514, 23.578], [4.087, 1.195, 19.174], [2.102, 10.362, 21.57], [8.978, 9.307, 18.06], [5.6, 10.369, 21.566], [9.098, 1.116, 23.152], [5.599, 7.842, 21.767], [9.294, 10.641, 19.519], [5.599, 1.119, 23.15], [2.923, 4.742, 17.466], [2.227, 1.115, 17.49], [5.599, 2.592, 21.76], [7.427, 2.663, 18.16], [7.35, 8.956, 22.05], [7.35, 5.074, 23.523], [5.599, 6.368, 23.155], [0.351, 3.701, 22.052], [3.85, 5.073, 23.526], [0.378, 3.946, 20.005], [7.306, 8.036, 18.121], [0.376, 1.867, 17.035], [8.617, 6.602, 18.203], [9.09, 3.797, 17.791], [0.606, 6.176, 18.69], [1.855, 3.547, 17.806], [0.349, 5.071, 23.523], [9.1, 7.837, 21.757], [7.277, 1.294, 19.634], [7.352, 7.516, 23.577], [7.272, 9.093, 19.939], [7.35, 3.706, 22.049], [2.099, 7.834, 21.764], [7.995, 0.547, 14.516], [3.848, 8.954, 22.054], [9.35, 5.088, 19.254], [7.35, 10.324, 23.525], [0.348, 10.321, 23.52], [7.341, 4.207, 19.798], [2.099, 2.584, 21.762], [5.516, 9.231, 17.99], [3.902, 9.212, 19.968], [3.847, 7.514, 23.582], [5.415, 5.011, 19.459], [9.1, 2.588, 21.762], [0.456, 1.208, 19.238], [3.8, 3.79, 19.868], [2.025, 5.001, 19.421], [3.849, 3.705, 22.052], [3.994, 7.928, 18.318], [7.439, 8.602, 16.205], [2.085, 10.449, 19.339], [2.099, 6.365, 23.155], [5.599, 5.12, 21.568], [3.849, 2.264, 23.578], [3.851, 10.323, 23.527], [3.693, 2.6, 17.768], [7.348, 2.266, 23.575], [9.097, 10.365, 21.567], [0.52, 2.483, 15.21], [5.657, 10.515, 19.532], [9.1, 5.114, 21.566], [0.349, 2.263, 23.581], [4.091, 9.817, 15.125], [8.208, 10.487, 16.334], [2.234, 8.884, 18.064], [9.099, 6.367, 23.149], [8.963, 1.365, 17.757], [0.35, 8.951, 22.049], [2.102, 5.113, 21.57], [9.452, 2.275, 12.478], [6.998, 8.735, 11.325], [0.364, 3.958, 13.056], [5.782, 6.597, 18.248], [10.478, 0.228, 13.814], [0.298, 8.057, 17.107], [5.495, 6.654, 15.387], [7.873, 6.156, 14.701], [1.268, 0.065, 11.953], [3.282, 3.943, 14.79], [6.597, 1.264, 16.832], [3.652, 6.328, 19.495], [9.399, 8.646, 13.579], [5.556, 0.825, 14.524], [5.581, 3.627, 17.97], [10.309, 10.532, 16.206], [1.572, 8.711, 15.211], [5.8, 9.996, 12.476]]}, "run_times": ["melt and quench of 2 cells with the learned potential PET-MAD, 64 runs (162 atoms): 2,483 to 5,645 s each on 4 vCPUs (AMD EPYC, Intel Xeon).", "r²SCAN relaxation, 117 runs (162 atoms): 129 to 1,489 s each on 16 vCPUs (AMD EPYC, Intel Xeon).", "HSE06 single point, 3 runs (162 atoms): 426 to 849 s each on 16 vCPUs (AMD EPYC, Intel Xeon)."]}